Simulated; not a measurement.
{"formula": "Tl2(IO3)3", "space_group": "P-1", "property": "point defect", "of": {"defect": "S on O's site", "site": ["O", "2i", 0.4145, 0.1987, 0.4112]}, "method": {"name": "HSE06 supercell at one k-point, with the atoms held where r²SCAN left them after a search in PBEsol, and corrected for its size", "program": "VASP 6.6.1, with our DFT code for the band gap and the permittivities, and pydefect 0.10.1 for the correction"}, "notes": ["An electron that might trap itself beside it wasn't sought. Only the nearest neighbours are listed, so longer bonds may be left out.", "In such a compound of Tl, HSE06's gap may be too wide as well as too narrow, and the levels' depths err with it.", "The remaining notes are on the crystal's structure and ground state.", "The gap in r²SCAN is typically 20 to 30% too narrow, by our tests."], "caution": "Some of these results are doubtful; see the notes after them.", "structure": {"cell": {"a": 7.129, "b": 7.147, "c": 10.664, "alpha": 87.61, "beta": 72.51, "gamma": 72.22}, "sites": [["Tl", "1a", 0, 0, 0], ["Tl", "1e", 0.5, 0.5, 0], ["Tl", "2i", 0.1652, 0.0381, 0.5979], ["I", "2i", 0.034, 0.5246, 0.8108], ["I", "2i", 0.4129, 0.4474, 0.3686], ["I", "2i", 0.4463, 0.9645, 0.1926], ["O", "2i", 0.0426, 0.5487, 0.3213], ["O", "2i", 0.081, 0.2112, 0.1817], ["O", "2i", 0.1577, 0.5466, 0.0491], ["O", "2i", 0.2859, 0.1461, 0.8118], ["O", "2i", 0.3219, 0.8375, 0.326], ["O", "2i", 0.3384, 0.5608, 0.61], ["O", "2i", 0.4145, 0.1987, 0.4112], ["O", "2i", 0.4335, 0.827, 0.0536], ["O", "2i", 0.4665, 0.6195, 0.8097]], "relaxed_in": "r²SCAN", "starting_structure": "a calculated one from the Materials Project"}, "values": {"host_band_gap_eV": 2.96, "stable_charges": null, "transition_levels": [{"charges": "+2/0", "above_valence_band_eV": null, "below_conduction_band_eV": null}, {"charges": "0/-2", "above_valence_band_eV": null, "below_conduction_band_eV": null}, {"charges": "-2/-4", "above_valence_band_eV": null, "below_conduction_band_eV": null}]}, "ground_state": {"method": "r²SCAN", "program": "our DFT code", "energy_above_hull_meV_per_atom": 0, "magnetic_order": "none"}, "notes_on_the_results": {"notes": ["Charges from +2 to −4 were calculated, in a supercell of 84 atoms whose images lie 11.5 Å apart. There, at one mean-value k-point, away from Γ, VASP relaxed 25 defect structures with PBEsol, and then, with r²SCAN, the best at each charge that the defect held. A relaxation stops, often at its first step in the second functional, once it is predicted to gain under 4 meV more in the first or 8 meV in the second, and that gain is counted. One that runs out of steps may have up to 50 meV left. The size correction (after Kumagai and Oba) uses a static permittivity of 11.2 to 18.8 by axis. Of three sites it is on the one that is lowest at a charge of 0, by 0.00 and 0.10 eV in PBEsol. Its other charges were started only there, and on another site its levels may differ. Of the nine sites that O has, only three were calculated.", "VASP then ran HSE06 on eight of the defect's structures and on the perfect cell, with the atoms held. Those are the states that were stable in r²SCAN or might become so, and the hybrid hasn't tested any other charge. The valence-band top is the perfect cell's highest level, moved by r²SCAN's step from its k-point to the true top, and the gap of 3.0 eV is HSE06's by our DFT code. These values leave out spin–orbit coupling, which hardly changes the ground state's gap.", "The study in r²SCAN has these doubts. At a charge of −2, but for the move of the conduction-band bottom to HSE06's, electrons are bound hardly more deeply than in the perfect crystal, if at all, and may lie on the host. So that charge isn't counted. At a charge of −4, but for the move of the conduction-band bottom to HSE06's, electrons are bound hardly more deeply than in the perfect crystal, if at all, and may lie on the host. So that charge isn't counted. A hole traps itself beside it by 0.85 eV, and in the perfect crystal by 0.83 eV, so the defect hardly binds it, and the energy and levels at a charge of +1 aren't counted. Whether a charge more positive than 0 is stable isn't known, since that turns on an energy that this method can't give. Whether a charge more negative than 0 is stable isn't known, since that turns on an energy that this method can't give. The hybrid ran only on its structures, so a level beside a charge of +1, −2 and −4 isn't settled here either.", "As the Fermi level rises through the gap, the defect's charge seems to go from +2 to 0, then −2, then −4. (+2/0) isn't settled, and came out 0.74 eV above the valence-band top and 2.22 eV below the conduction-band bottom. It takes more than one electron at once, but there the charge +1 lies 0.06 eV higher, so near that a negative U isn't shown. (0/−2) isn't settled, and came out 2.38 eV above the valence-band top and 0.58 eV below the conduction-band bottom. It takes more than one electron at once (negative U), and there the charge −1 lies 0.23 eV higher. (−2/−4) isn't settled, and came out 2.62 eV above the valence-band top and 0.34 eV below the conduction-band bottom. It takes more than one electron at once (negative U), and there the charge −3 lies 0.12 eV higher.", "Counting from the valence-band top, the study from r²SCAN's energies, in the same gap, has (+2/+1) at 0.65 eV; (+1/0) at 0.85 eV; (0/−2) at 2.25 eV; (−2/−4) at 2.48 eV. That study's energy at a charge of +1 isn't plain r²SCAN's, whose self-interaction tends to spread a carrier. The trapped hole's energy is taken from its orbital, as calculated in the same structure without that carrier. Not all of that study's levels are settled.", "At a charge of 0, it has 1 I at 2.27 Å, where O had 1 I at 1.81 Å, and lies 0.4 Å off the site. At a charge of −2, it has 1 I at 2.28 Å, where O had 1 I at 1.81 Å, and lies 0.3 Å off the site. At a charge of +2, it has 1 I at 2.52 Å, 1 Tl at 2.56 Å and 1 O at 2.99 Å, where O had 1 I at 1.81 Å and 1 Tl at 2.72 Å, and lies 0.7 Å off the site. At a charge of −4, it has 1 I at 2.29 Å, where O had 1 I at 1.81 Å, and lies 0.4 Å off the site, and one Tl atom has moved 0.7 Å away from the defect's site.", "With self-interaction taken out, the study in r²SCAN traps a hole 0.85 eV from the valence-band top, at a charge of +1. Methods can differ by half an eV or more on such a carrier, even on one structure."], "on_the_method": {"known_error": "This sort of defect wasn't checked systematically, but donors' levels deeper than 0.1 eV were 0.3 eV from measured ones on average, and anion vacancies' 0.5 eV."}}, "run_times": {"this_property": ["Our DFT code, r²SCAN single point, 2 runs (28 atoms): 10 s (24 k-points) and 15 s (90 k-points) on 16 vCPUs.", "Our DFT code, HSE06 single point with band energies (28 atoms, 24 k-points, bands at 5 k-points): 4.7 min on 32 vCPUs (Intel Xeon).", "Our DFT code, r²SCAN single point with band energies (28 atoms, 48 k-points, bands at 4 k-points): 11 s on 16 vCPUs (AMD EPYC).", "Our DFT code, r²SCAN DFPT Γ-point phonons, permittivity and Born charges with their ground state (28 atoms, 32 k-points, further k-points of its own for the field's response): 96 s on 16 vCPUs (AMD EPYC).", "pydefect, finite-size charge corrections, 42 runs: 2 to 7 s each on 4 vCPUs, summing to 1.9 min.", "Its runs, timed or not, include those on the perfect crystal, and the semilocal search for the defect's structures."]}}